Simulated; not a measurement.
{"formula": "ScAm(BO3)2", "space_group": "R-3", "property": "orbital make-up of the electronic states", "method": {"name": "r²SCAN, with Löwdin's projections of the states", "program": "our DFT code", "known_error": "In our tests on 61 crystals, our DFT code and VASP agreed within 0.05 eV on a centre and 1 point on a share nine times in ten, but another choice of orbitals often changes a share by 10 to 60% of itself, and typically moves a centre by 0.1 eV, or by 0.3 for an early metal's d and 0.7 for a metal's p."}, "notes": ["Our DFT code projects the states on free atoms' orbitals, made orthogonal by Löwdin's method, and our own script averages over energy, so counts and shares are approximate.", "A shell's centre is the mean energy of the middle 80% of its filled states, over all its element's atoms, and its marks are the means around their 10% and 90% points. Its count includes its share of the bonds, so a formally empty shell has one too.", "What a shell has below the lowest energy that is counted, as in the 2s bands of N, O and F, is left out, so its count can be short.", "Energies are from the valence-band top, and states are counted down to −12 eV. A shell may have gaps between its marks, so its centre is a mean and needn't be a level. Weight in a distant band can pull a mark far out, and the centre too.", "In reality the 5f states of Am are much changed by spin–orbit coupling and by correlation, which are left out, so their figures are only a rough guide.", "The shares of the highest filled and the lowest empty state are means over any states that are degenerate with them. Those within 0.3 eV can differ, since a flatter band nearby can outweigh that state.", "The rest of the states lies in shells that aren't named, such as most elements' outer s, or in no orbital, as between the atoms. Most metals' empty p shells aren't projected on, so their neighbours' counts and shares take in part of that weight.", "The d shells of Sc and Am are wide enough to take in part of the neighbours' states, so their weight in the filled states can be too high.", "The remaining notes are on the crystal's structure and ground state.", "Nearly all the compounds of Am from which the hull is built are copies of like elements' compounds, so a missing competing phase is likelier than usual.", "A partly filled 5f shell has several states in r²SCAN, and a calculation can end in one that is up to 0.1 eV per atom above the lowest, with another gap and another ranking of the magnetic orders. In our tests against measurement, r²SCAN bound trivalent americium too weakly, by about 0.8 eV for each Am atom, and tetravalent by 0.4. So it can make americium divalent where it really isn't.", "The ground state's moments on americium are the spins alone, without the orbital moments that spin–orbit coupling brings. In trivalent americium, the usual kind, the orbital moment cancels the spin, so americium may really have no moment.", "r²SCAN puts the filled 5f levels of americium too high and the empty ones too low, so the real gap may be much wider than r²SCAN's, as it was by 1.5 to 2 eV in our tests of three dioxides.", "With spin–orbit coupling a gap in r²SCAN is usually too narrow, so it needn't be nearer the real one than the gap without.", "r²SCAN can choose the wrong magnetic order, or give one to a crystal that really has none."], "caution": "The crystal's structure or ground state is in some doubt; see the notes after the results.", "structure": {"cell": {"a": 4.93, "c": 16.355}, "sites": [["Sc", "3a", 0, 0, 0], ["Am", "3b", 0, 0, 0.5], ["B", "6c", 0, 0, 0.2576], ["O", "18f", 0.0322, 0.2938, 0.7441]], "relaxed_in": "r²SCAN", "starting_structure": "a guess, made by putting other elements into another crystal's structure, with its cell estimated from like compounds, by learned potentials and a fit to DFT's volumes"}, "values": {"filled_shells": {"Sc 3d": {"electrons_per_atom": 1.1, "centre_eV": -4.91, "lower_mark_eV": -7.4, "upper_mark_eV": -2.8}, "Am 6d": {"electrons_per_atom": 1.0, "centre_eV": -5.0, "lower_mark_eV": -7.3, "upper_mark_eV": -3.0}, "Am 5f": {"electrons_per_atom": 6.2, "centre_eV": -0.72, "lower_mark_eV": -2.3, "upper_mark_eV": -0.2}, "B 2p": {"electrons_per_atom": 1.0, "centre_eV": -6.17, "lower_mark_eV": -6.9, "upper_mark_eV": -4.8}, "O 2p": {"electrons_per_atom": 4.9, "centre_eV": -4.48, "lower_mark_eV": -7.2, "upper_mark_eV": -2.5}}, "shares_within_0.3_eV_of_the_valence_band_top_percent": {"Am 5f": 87, "O 2p": 11, "Sc 3d": 1, "the rest": 2}, "shares_within_0.3_eV_of_the_conduction_band_bottom_percent": {"Am 5f": 88, "O 2p": 9, "Sc 3d": 1, "the rest": 2}, "shares_of_the_highest_filled_state_percent": {"Am 5f": 78, "O 2p": 20, "the rest": 2}, "shares_of_the_lowest_empty_state_percent": {"Am 5f": 91, "O 2p": 4, "Sc 3d": 3, "the rest": 2}, "other_spins_edge_below_the_valence_band_top_eV": 2.05, "other_spins_edge_above_the_conduction_band_bottom_eV": 2.4, "top_and_bottom_have_opposite_spins": false}, "ground_state": {"method": "r²SCAN", "program": "our DFT code", "energy_above_hull_meV_per_atom": 23, "magnetic_order": "ferromagnetic", "kind_of_order_is_decided_in_this_method": false}, "notes_on_the_results": {"notes": ["The remaining notes are on the crystal's structure and ground state.", "The magnetic order is undecided, since the lowest states are too close to rank with confidence.", "A distortion to a lower symmetry strains the crystal by up to 1.3% and shifts atoms by up to 0.02 Å, which is averaged out in the structure that is given."]}, "run_times": {"this_property": ["Our DFT code, r²SCAN single point with density of states (10 atoms, 336 k-points, 1,950-point k-mesh for the density of states, spin-polarised): 1.7 min on 16 vCPUs (Intel Xeon)."]}}